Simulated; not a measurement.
{"formula": "MgIrPtIn", "space_group": "F-43m", "property": "Bader charges", "method": {"name": "r²SCAN, with Bader's analysis of the density", "program": "our DFT code", "known_error": "In our tests on over 100 crystals, our DFT code's and VASP's mean charges of an element differed by 0.01 e in the median, and by about 0.3 e at most, in perchlorates, where our DFT code's match a calculation with all the electrons."}, "notes": ["A Bader charge is not an oxidation state: in a salt it's usually smaller, and in an alloy it also counts how the atoms share the space.", "Our own script averages the atoms' charges, and gives any maximum of the density on a bond between two like atoms of a non-metal or metalloid to those atoms.", "Electrons between the atoms, as in an electride, count as an atom's unless the density has a maximum there.", "The values leave out spin–orbit coupling."], "structure": {"cell": {"a": 6.366}, "sites": [["Mg", "4a", 0, 0, 0], ["Ir", "4c", 0.25, 0.25, 0.25], ["Pt", "4d", 0.75, 0.75, 0.75], ["In", "4b", 0.5, 0.5, 0.5]], "relaxed_in": "r²SCAN", "starting_structure": "a calculated one from the Alexandria database"}, "values": {"mean_charges_e": {"Mg": 1.64, "Ir": -1.27, "Pt": -1.21, "In": 0.84}, "mean_basin_volumes_Å3": {"Mg": 5.1, "Ir": 22.9, "Pt": 22.4, "In": 14.1}}, "ground_state": {"method": "r²SCAN", "program": "our DFT code", "energy_above_hull_meV_per_atom": 75, "magnetic_order": "none"}, "run_times": {"this_property": ["Our DFT code, r²SCAN single point with Bader charges (4 atoms, 15×15×15 k-mesh): 12 s on 4 vCPUs (AMD EPYC)."]}}